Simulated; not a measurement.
{"formula": "U2Ti", "space_group": "P6/mmm", "property": "relaxed structure and formation energy", "method": {"name": "r²SCAN", "program": "dft", "known_error": "On compounds of Pa to Cm in our tests, with or without rVV10, it missed over 50 measured formation enthalpies by 0.07 to 0.08 eV per atom and 147 volumes by 2.2% on average."}, "notes": ["A learned potential took the relaxation's first steps, and DFT finished it. No distortion of lower symmetry was looked for, except any that an order of spins or orbitals brings, so the crystal may be unstable against one.", "The values with spin–orbit coupling rest on a further run, with no atom moved. All the others leave it out. With Pa to Cm we haven't tested the coupling's effect on the formation energy, which can differ much between functionals.", "The hull is built from a list of measured and predicted phases of these elements, in the same method. Most of those were relaxed by a learned potential and then loosely by DFT, which in a few left the potential's cell as it was.", "In our tests the cohesive energies of 22 transition metals missed by 0.4 eV per atom on average, and a compound carries its elements' errors in proportion.", "In our tests the cohesive energies of Th to Cm missed by up to 1 eV per atom.", "The states at the Fermi level are averaged over about 0.1 eV.", "Our list of phases has no other structure of this formula, so none was compared.", "Uranium has no stable isotope, so this crystal is radioactive.", "DFT can miss strong correlation in the 5f bands of uranium, so the real states at the Fermi level may be quite different."], "caution": "Some of these results are doubtful; see the notes after them.", "structure": {"cell": {"a": 4.749, "c": 2.784}, "sites": [["U", "2c", "1/3", "2/3", 0], ["Ti", "1b", 0, 0, 0.5]], "relaxed_in": "r²SCAN", "before_relaxation": {"source": "a measured one from the Crystallography Open Database", "space_group": "P6/mmm", "cell": {"a": 4.824, "c": 2.848}, "sites": [["U", "2c", "1/3", "2/3", 0], ["Ti", "1b", 0, 0, 0.5]]}}, "values": {"formation_energy_eV_per_atom": -0.099, "energy_above_hull_meV_per_atom": 0, "cohesive_energy_eV_per_atom": 5.3, "band_gap_eV": 0.0, "states_at_fermi_level_per_eV_per_atom": 1.39, "unenhanced_sommerfeld_coefficient_mJ_per_K2_per_mol_of_atoms": 3.29, "density_g_per_cm3": 16.0, "volume_Å3_per_atom": 18.13, "magnetic_order": "none", "formation_energy_with_spin_orbit_eV_per_atom": -0.102, "band_gap_with_spin_orbit_eV": 0.0, "states_at_fermi_level_with_spin_orbit_per_eV_per_atom": 1.4, "dimensions_of_bonding": 3, "is_polar": false, "nearest_neighbours_Å": {"U–U": 2.74, "Ti–Ti": 2.78}, "neighbours": {"U": "5 U (3 at 2.74 and 2 at 2.78 Å) and 6 Ti at 3.08 Å", "Ti": "2 Ti at 2.78 Å (180° apart) and 12 U at 3.08 Å"}, "lowest_mixture_of_other_formulas": [{"formula": "U", "share_of_atoms": 0.667}, {"formula": "Ti", "share_of_atoms": 0.333}], "energy_above_that_mixture_meV_per_atom": -99}, "measured": ["Measured at an unlisted temperature: a = 4.824 Å and c = 2.848 Å (Weitzer et al., Journal of Alloys and Compounds 350, 155, 2003; COD 1532272). The relaxed volume is 5.3% smaller.", "Measured: density 15.22 g/cm³.", "Measured: density 15.2 g/cm³."], "notes_on_the_results": {"notes": ["Its volume ends 5% smaller than in the measured structure from which it began, which is beyond the usual error.", "The formation energy is relative to α-U and ω-Ti (lower in r²SCAN than its usual form).", "The relaxed crystal is itself among the listed phases, one from the Materials Project, and the Materials Project or the COD lists a sample in its space group.", "No lower state came from starting with parallel or opposed spins."]}, "run_times": {"relaxation_and_ground_state": ["r²SCAN single point, 15 runs: from 6 s (3 atoms, 832 k-points, light settings) to 59 s (6 atoms, 416 k-points, spin-polarised, light settings) on 4 vCPUs (AMD EPYC), summing to 6.8 min.", "r²SCAN relaxation (3 atoms, 832 k-points, 4 steps): 18 s on 4 vCPUs (AMD EPYC).", "r²SCAN relaxation (3 atoms, 4,704 k-points, 4 steps): 23 s on 16 vCPUs (AMD EPYC).", "r²SCAN single point with band energies (3 atoms, 1,134 k-points, bands at 306 k-points): 13 s on 4 vCPUs (AMD EPYC).", "r²SCAN single point with density of states (3 atoms, 3,024 k-points): 17 s on 4 vCPUs (AMD EPYC).", "r²SCAN+SOC single point with density of states (3 atoms, 3,024 k-points): 51 s on 16 vCPUs (AMD EPYC).", "Together these used 50 vCPU-minutes."]}}